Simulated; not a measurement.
{"material": "amorphous Sn₅₂In₄₈ oxide", "nominal_atomic_percent": {"In": 17.39, "O": 63.77, "Sn": 18.84}, "how_its_cells_were_made": "The learned potential PET-MAD-S 1.6 cooled 6 melts of about 101 atoms (starting temperature 3300 to 3800 K) at 73 to 230 K/ps, with its pressure corrected to DFT's, to 45% of their starting temperature, and then to 300 K in a few ps. VASP, in r²SCAN+rVV10 without spin, then relaxed each glass's atoms and volume at 0 K. Springs kept the hot anions from pairing. So fast a quench leaves more disorder than a real glass has, and the composition may really crystallise or unmix.", "cell": "Number 3 of 6. One cell's values scatter about the glass's.", "atoms_in_the_cell": {"In": 16, "O": 62, "Sn": 19}, "structure": {"method": "A learned potential's quench, last relaxed in r²SCAN+rVV10 by our DFT code.", "cubic_cell_side_angstrom": 10.666, "positions_angstrom": {"In": [[1.04, 10.29, 7.18], [10.06, 8.05, 1.0], [9.95, 4.66, 6.23], [9.32, 1.15, 0.97], [2.61, 6.75, 6.12], [4.02, 5.12, 8.56], [3.32, 10.43, 4.89], [6.91, 8.86, 10.14], [5.49, 8.15, 6.69], [8.63, 6.39, 3.62], [4.26, 0.53, 8.63], [7.45, 6.0, 8.99], [1.3, 5.09, 3.15], [6.41, 2.71, 9.84], [6.23, 0.74, 6.06], [3.4, 2.87, 0.55]], "O": [[2.52, 9.98, 8.6], [9.48, 8.58, 2.97], [2.3, 3.63, 4.24], [3.22, 4.73, 6.71], [2.83, 2.0, 7.93], [7.71, 4.33, 10.24], [0.49, 1.52, 2.36], [4.91, 4.13, 10.31], [6.35, 5.27, 2.48], [6.16, 6.87, 10.37], [8.11, 0.36, 7.07], [4.97, 9.39, 9.56], [4.08, 9.67, 3.09], [10.06, 2.77, 10.04], [1.88, 8.93, 5.8], [4.06, 1.86, 5.17], [6.13, 0.28, 3.81], [1.29, 7.08, 1.56], [8.4, 3.49, 7.31], [2.31, 4.15, 9.64], [3.52, 6.43, 10.45], [6.99, 7.68, 3.23], [9.56, 2.67, 4.76], [3.37, 1.46, 2.28], [6.7, 2.54, 5.29], [9.38, 7.63, 5.41], [3.61, 4.38, 2.0], [1.99, 1.52, 10.52], [6.53, 6.44, 5.8], [8.7, 3.01, 1.82], [3.87, 7.24, 7.89], [8.87, 6.1, 7.54], [0.82, 4.35, 1.28], [4.24, 7.61, 5.05], [10.38, 5.41, 4.34], [7.94, 1.16, 9.97], [0.79, 6.28, 6.95], [8.86, 7.84, 9.98], [4.62, 10.16, 6.59], [1.56, 1.06, 5.46], [10.54, 10.13, 0.63], [7.14, 8.35, 8.0], [1.35, 7.53, 9.56], [0.0, 1.05, 8.25], [10.1, 10.15, 5.31], [10.44, 5.52, 9.79], [9.26, 6.11, 1.64], [7.08, 9.34, 5.4], [4.33, 6.96, 2.35], [1.43, 9.65, 3.15], [5.0, 4.6, 4.74], [5.92, 2.5, 2.54], [4.95, 1.36, 0.09], [1.82, 7.04, 4.02], [8.67, 0.68, 3.12], [0.72, 3.38, 7.1], [10.18, 8.96, 7.81], [5.83, 1.77, 8.03], [7.9, 4.63, 4.54], [2.81, 9.3, 0.75], [6.0, 4.77, 7.97], [6.82, 9.95, 1.37]], "Sn": [[1.58, 5.77, 0.01], [5.53, 6.46, 3.97], [6.62, 4.39, 6.12], [10.55, 1.1, 4.21], [5.15, 5.67, 0.99], [1.14, 2.58, 8.97], [10.38, 7.07, 8.42], [1.64, 0.21, 1.37], [8.57, 9.06, 6.66], [4.24, 3.16, 3.57], [9.45, 4.41, 0.57], [5.22, 0.5, 2.01], [2.48, 2.91, 6.14], [0.3, 8.45, 4.5], [7.57, 9.58, 3.37], [8.83, 1.78, 8.24], [3.23, 8.37, 9.54], [2.81, 8.19, 2.51], [7.81, 2.76, 3.61]]}}, "density": {"method": "The volume that VASP's r²SCAN+rVV10 gave after the learned potential's quench.", "known_error": "It was 4% from the measured density (root mean square) in 45 oxide glasses and dense films.", "g_per_cm3": 6.96}, "thermal_conductivity": {"method": "Calculated by the harmonic theory of Allen and Feldman, in r²SCAN+rVV10 without spin, by our plane-wave PAW DFT code. That relaxed the cell's atoms again at its volume, to 0.003 eV/Å, and found its force constants by perturbation theory, at 500 eV and Γ. They were interpolated to 4×4×4 wavevectors, with the long-ranged forces of the Born charges. A mode's diffusivity sums its couplings to the others by the heat flux, and we gave that sum's delta function a Gaussian's standard deviation of 1.1 meV, which is four spacings of the lower half of the modes. The modes have Bose–Einstein statistics, and the structure is frozen at every temperature. Anharmonicity, the long free paths of sound waves, any electrons' heat and a film's interfaces are left out.", "known_error": "It usually reads low, and it failed its check on films. For about 55 bulk oxide glasses at room temperature, it gave a median 0.8 of the measured value, and 0.65 to 1.1 for eight in ten. About a quarter of those were measured as diffusivities, which we multiplied by our own heat capacities. For 19 oxide and nitride films the median was 0.8 too, but that range was 0.5 to 1.6, and it predicted the changes between one laboratory's films no better than assuming none. In–Zn and In–Ga–Zn oxides read 0.45 to 0.75, and no oxide of Hf or Zr could be checked. Other temperatures are nearly unchecked, and the cold values can be much lower still, as Si₃N₄'s was at 100 K.", "at_300_k_w_per_m_k": 0.862, "along_x_y_and_z_at_300_k_w_per_m_k": [0.852, 0.86, 0.874], "by_temperature_w_per_m_k": {"100 K": 0.46, "150 K": 0.618, "200 K": 0.73, "250 K": 0.808, "300 K": 0.862, "400 K": 0.927, "500 K": 0.963, "600 K": 0.984}}, "dielectric_response": {"method": "Perturbation theory in r²SCAN+rVV10 by our DFT code, on a shifted 2×2×2 mesh, with the ions' part from the harmonic modes at Γ. One soft mode can dominate that part in a cell.", "known_error": "These weren't themselves checked against measurements. In 356 oxide cells both constants were a median 2% above those of a method in VASP, whose static constant erred by about 25% against measured oxides. That one was 1.6 to 1.8 times too high for five of nine films with much La or Zr, and only 0.4 to 0.6 of the four highest measured constants, those of Nb₂O₅, SrTa₂O₆, LaLuO₃ and a bismuth borate.", "electronic_dielectric_constant": 4.54, "static_dielectric_constant": 16.5, "mean_born_charges_e": {"In": 3.4, "O": -2.14, "Sn": 4.13}}, "notes_on_the_results": {"remarks": ["1 of the 6 melts showed Bragg peaks at first, and ended amorphous only when cooled again, faster."]}, "run_times": ["r²SCAN+rVV10 relaxation, perturbation theory with a field and Allen–Feldman sums in our DFT code (97 atoms): 597 s on 16 vCPUs (AMD EPYC)."]}